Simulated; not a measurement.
{"formula": "La4NS3Cl3", "space_group": "P6_3mc", "property": "band gap", "method": {"name": "HSE06, without phonons or spin–orbit coupling, but for the values that name the coupling", "program": "dft"}, "values": {"band_gap_eV": 4.05, "gap_type": "direct", "valence_top_at": "Γ", "conduction_bottom_at": "Γ", "least_direct_gap_eV": 4.05, "band_gap_with_spin_orbit_eV": 4.03}, "structure": {"cell": {"a": 9.456, "c": 7.032}, "sites": [["La", "2b", "1/3", "2/3", 0], ["La", "6c", 0.2011, 0.7989, 0.4583], ["N", "2b", "1/3", "2/3", 0.3443], ["S", "6c", 0.4685, 0.5315, 0.7392], ["Cl", "6c", 0.1312, 0.8688, 0.0673]], "relaxed_in": "r²SCAN", "starting_structure": "a calculated one from the Materials Project"}, "ground_state": {"method": "r²SCAN", "program": "dft", "energy_above_hull_meV_per_atom": 0, "band_gap_eV": 3.36, "magnetic_order": "none"}, "notes_on_the_results": {"notes": ["The gap with spin–orbit coupling is HSE06's, less the 0.02 eV that the coupling takes from the gap in r²SCAN on this structure."], "on_the_method": {"known_error": "In our tests on crystals other than halides to which it gave 4 to 6 eV, HSE06 missed 14 measured band gaps by 0.4 eV on average, nearly always too narrow, and 28 edges of absorption by as much, either way."}}, "run_times": {"this_property": ["HSE06 single point with band energies (22 atoms, 12 k-points, bands at 6 k-points): 59 s on 16 vCPUs (AMD EPYC).", "r²SCAN+SOC single point with band energies (22 atoms, 36 k-points, with a search for the band edges over many further k-points): 2.0 min on 16 vCPUs (AMD EPYC).", "Together these used 48 vCPU-minutes.", "Of these, the runs added for a study of the band edges with spin–orbit coupling (methods run: r²SCAN+SOC) used 33 vCPU-minutes.", "A calculation may also rest on runs that weren't added for it."]}}